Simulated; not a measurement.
{"material": "amorphous Fe₇₉B₁₄Si₇", "nominal_atomic_percent": {"B": 14.0, "Fe": 79.0, "Si": 7.0}, "how_its_cells_were_made": "The learned potential PET-OMat-S 1.0 cooled 4 melts of about 100 atoms (starting temperature 2400 to 2600 K) at 67 to 71 K/ps, with its pressure corrected to DFT's, to 45% of their starting temperature, and then to 300 K in a few ps. VASP, in r²SCAN at one k-point, with collinear spin from a ferromagnetic start, then relaxed each glass's atoms and volume at 0 K. So fast a quench leaves more disorder than a real glass has, and the composition may really crystallise or unmix.", "cell": "Number 3 of 4. One cell's values scatter about the glass's.", "atoms_in_the_cell": {"B": 14, "Fe": 79, "Si": 7}, "structure": {"method": "A learned potential's quench, relaxed in r²SCAN by VASP.", "cubic_cell_side_angstrom": 10.313, "positions_angstrom": {"B": [[3.87, 1.42, 1.34], [0.6, 9.29, 1.03], [5.83, 8.31, 7.83], [8.53, 9.73, 8.49], [3.59, 10.06, 6.65], [5.27, 10.3, 4.1], [5.0, 5.68, 6.79], [8.7, 7.11, 6.58], [3.35, 4.63, 1.53], [3.11, 7.42, 8.55], [0.57, 9.87, 6.42], [6.19, 5.06, 5.6], [0.66, 2.5, 7.53], [2.29, 2.55, 8.41]], "Fe": [[7.01, 0.93, 4.74], [3.7, 9.06, 4.7], [4.58, 1.33, 5.43], [6.82, 5.92, 3.72], [0.48, 8.73, 4.72], [1.92, 8.96, 9.75], [4.64, 4.37, 3.21], [2.06, 8.52, 6.94], [2.87, 5.81, 7.06], [6.33, 8.44, 4.33], [5.3, 1.94, 2.88], [8.28, 5.11, 5.86], [6.23, 10.02, 2.26], [0.76, 2.66, 4.1], [9.37, 0.63, 1.33], [8.21, 3.89, 10.15], [0.63, 6.6, 3.53], [1.14, 6.83, 8.7], [9.78, 8.32, 2.35], [7.24, 2.0, 1.3], [3.27, 1.3, 9.67], [3.32, 0.47, 3.15], [3.6, 7.6, 0.39], [3.01, 6.39, 2.66], [8.92, 3.32, 7.91], [0.11, 5.03, 10.23], [4.26, 7.76, 6.64], [2.08, 4.8, 4.66], [5.56, 0.89, 0.04], [2.36, 2.95, 6.43], [4.68, 3.24, 0.79], [6.53, 9.99, 8.6], [0.62, 0.41, 3.07], [9.56, 7.79, 10.13], [10.25, 10.18, 9.59], [8.36, 9.7, 3.46], [4.4, 3.97, 5.77], [8.68, 7.27, 4.4], [0.36, 6.45, 6.13], [4.11, 3.93, 8.25], [1.85, 0.54, 7.81], [7.28, 7.65, 2.03], [9.13, 5.95, 1.84], [6.61, 7.04, 6.28], [7.7, 7.79, 8.38], [2.19, 3.39, 0.05], [7.51, 1.1, 7.1], [9.65, 0.58, 5.09], [9.25, 5.83, 8.21], [1.69, 0.82, 0.99], [3.96, 9.77, 1.0], [1.25, 4.38, 8.22], [1.17, 7.01, 1.04], [10.21, 2.92, 1.58], [4.61, 1.42, 7.75], [6.87, 5.07, 7.85], [9.79, 0.86, 7.46], [7.81, 9.44, 0.37], [5.64, 9.73, 6.29], [8.28, 1.33, 9.5], [8.64, 1.99, 3.24], [0.28, 2.28, 9.57], [2.14, 8.73, 2.46], [6.8, 3.48, 4.18], [4.6, 6.34, 4.66], [8.18, 9.18, 6.15], [7.5, 6.31, 10.27], [2.05, 0.59, 5.34], [6.46, 3.09, 6.51], [8.77, 2.68, 5.55], [4.1, 9.37, 8.63], [2.92, 5.55, 9.93], [5.04, 6.61, 8.68], [10.02, 8.44, 7.65], [2.59, 2.75, 2.21], [1.3, 4.78, 2.1], [9.44, 4.56, 3.79], [6.38, 2.66, 8.92], [5.15, 6.0, 1.35]], "Si": [[6.97, 4.38, 1.9], [5.83, 8.29, 10.28], [5.81, 4.74, 9.85], [2.38, 7.14, 5.0], [4.73, 8.04, 2.6], [0.22, 4.12, 6.08], [3.18, 2.65, 4.29]]}}, "density": {"method": "The volume that VASP's r²SCAN gave after the learned potential's quench.", "known_error": "Against 31 measured amorphous metals it was 3% high on average, and its root-mean-square error in a change was 9%.", "g_per_cm3": 7.2}}